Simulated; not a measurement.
{"molecule": "Sn(GeH3)Cl3", "what": "The cross section and rate for the ionisation of trichloro(germyl)tin by electrons, with its polarisability, in the gas", "formula": "H3Cl3GeSn", "ligands": {"GeH3": "germyl"}, "about": "Each species is calculated as one molecule in vacuum, in its lowest form found. Molecules are chosen to fill series, and some have never been made.", "series": ["The ions of M(GeH3)Cl3, in the gas", "The ions of SnCl3X, in the gas"], "method": {"structure": "The lowest form found of the neutral, a singlet, from starts that the learned potential OrbMol-v2 proposed. It was relaxed in ωB97X-D3(BJ), in PySCF.", "cross_section": "The binary-encounter-Bethe (BEB) model of Kim and Rudd (Phys. Rev. A 50, 3954), a formula with no fitted constant, on the binding and kinetic energies of Hartree–Fock orbitals from PySCF 2.15.1. Those are in def2-TZVP. The level with the largest share (92%) of the orbital that ωB97X-D3(BJ)'s ion lacks is moved to ωB97M-V's vertical ionisation energy, as is any that lies above that, and the others keep Hartree–Fock's energies, which are often too deep. The rates depend strongly on those levels, so they're rougher than the peak. It's the total over all the ions that a collision gives, but leaves out excitation followed by autoionisation. Orbitals of like energies are listed together. Atoms beyond Ne have that basis uncontracted, and SBKJC core potentials, after Huo and Kim (Chem. Phys. Lett. 319, 576). Ionisation from those cores is left out.", "on_G₀W₀'s_levels": "The same sum, on ωB97X-D3(BJ)'s orbitals in that basis, with their binding energies from PySCF's G₀W₀ (density-fitted, by analytic continuation), and with no level moved. Each estimates a band of the photoelectron spectrum, without spin–orbit coupling, though beyond about 20 eV a real band often breaks up into satellites. Levels that DFT puts deeper than 40 eV only keep DFT's energies, and are marked so. A level's make-up is Löwdin's, in the free atoms' orbitals.", "dipole_and_polarisability": "ωB97M-V without its VV10 term, in PySCF, with all electrons in x2c-TZVPPall and diffuse functions. The polarisability is the electronic part alone, from the dipole in small static fields."}, "checks_against_measurements": ["On 13 measured peak cross sections of main-group molecules (etchants, CO2 and halides of Si, Ga, Ge and Sn), BEB on Hartree–Fock's levels is off by a mean of 1.54 Å² (20.6%), and it misses the limits that were set beforehand (20% in values, 50% in their differences, and 85% of those with the right sign). Its mean signed error is -9.8%, and its largest is 3.71 Å². Its differences between related molecules are 38% off, and 10 of the 11 that are clearly not zero have the right sign. On those 13, BEB on G₀W₀'s levels is off by 22.7%, and misses the limits too. On 7 more (alcohols, oxides of nitrogen and C2H2), which are too few to judge, the two are off by 12.5% and 20.6%, or 16.1% and 19.5% with a rough value for SiMe4.", "The rates, and the cross sections away from the peak, aren't checked.", "On 240 measured photoelectron bands up to 20 eV, of 50 small closed-shell molecules with no metal (matched in order), G₀W₀ is off by a mean of 0.24 eV (1.6%) and at most 1.0 eV, which passes the limit of 3% that was set beforehand. On 58 measured first bands of closed shells, many with heavy atoms, G₀W₀ is off by a mean of 0.15 eV (1.3%) and at most 0.5 eV, which passes the limit of 3% that was set beforehand. Radicals' aren't checked.", "On 16 measured polarisabilities (of hydrides, halides, three metallocenes and OsO4), ωB97M-V is off by a mean of 0.31 Å³ (3.6%), which passes the limit of 6% that was set beforehand, as do its trends. It had no case like this one, so this counts as unchecked."], "vertical_ionisation_energy_eV": {"ωB97M-V": 10.56, "PBE0-D3(BJ)": 10.31, "r²SCAN-D4": 10.12, "B2GP-PLYP-D3(BJ)": 10.5, "CCSD(T)": 10.64}, "Hartree–Fock_orbitals_[binding_eV,kinetic_eV,electrons]": [[11.2, 18.0, 2, "moved to the ionisation energy"], [12.6, 23.8, 6], [13.0, 22.3, 4], [13.9, 15.5, 4], [13.9, 18.4, 2], [14.5, 18.7, 4], [17.9, 15.2, 2], [21.5, 8.5, 2], [29.3, 14.6, 4], [30.0, 13.0, 2]], "BEB_cross_section_Å²": {"12 eV": 0.227, "15 eV": 2.0, "20 eV": 6.38, "30 eV": 12.0, "50 eV": 16.1, "70 eV": 16.6, "100 eV": 15.7, "200 eV": 11.9, "500 eV": 6.71, "1000 eV": 3.99}, "its_peak": {"eV": 66, "Å²": 16.6}, "BEB_rate_coefficient_for_Maxwellian_electrons_m³_per_s": {"kT = 2 eV": {"value": 2.7e-16, "with_the_methods'_highest_and_lowest_ionisation_energies": [2.7e-16, 3.1e-16]}, "kT = 3 eV": {"value": 2.8e-15, "with_the_methods'_highest_and_lowest_ionisation_energies": [2.8e-15, 3e-15]}, "kT = 5 eV": {"value": 2.1e-14, "with_the_methods'_highest_and_lowest_ionisation_energies": [2.1e-14, 2.2e-14]}, "kT = 10 eV": {"value": 1.2e-13, "with_the_methods'_highest_and_lowest_ionisation_energies": [1.2e-13, 1.2e-13]}}, "on_G₀W₀'s_levels": {"G₀W₀_levels_[binding_eV,kinetic_eV,electrons,make-up]": [[10.8, 19.2, 2, "53% Cl 3p, 28% Ge 4p"], [11.8, 24.0, 6, "99% Cl 3p"], [12.2, 22.4, 4, "99% Cl 3p"], [13.0, 17.6, 2, "64% Cl 3p"], [13.2, 16.2, 4, "42% H 1s, 30% Ge 4p"], [13.7, 18.1, 4, "59% Cl 3p"], [16.7, 14.9, 2, "43% Cl 3p, 29% Sn 5s"], [19.6, 8.5, 2, "51% Ge 4s, 30% H 1s"], [24.7, 14.7, 4, "89% Cl 3s"], [25.5, 12.8, 2, "81% Cl 3s"]], "BEB_cross_section_Å²": {"12 eV": 0.237, "15 eV": 2.87, "20 eV": 7.72, "30 eV": 13.9, "50 eV": 18.1, "70 eV": 18.5, "100 eV": 17.3, "200 eV": 13.0, "500 eV": 7.27, "1000 eV": 4.31}, "its_peak": {"eV": 64, "Å²": 18.6}, "BEB_rate_coefficient_for_Maxwellian_electrons_m³_per_s": {"kT = 2 eV": 3.7e-16, "kT = 3 eV": 3.6e-15, "kT = 5 eV": 2.6e-14, "kT = 10 eV": 1.4e-13}, "agreement": "Its first level, at 10.82 eV, is 2% above ωB97M-V's vertical ionisation energy without its spin–orbit shift. Its peak is 12% above that on Hartree–Fock's levels, and its rate at kT = 3 eV is 28% above theirs."}, "in_ωB97M-V": {"dipole_moment_D": 3.86, "mean_polarisability_Å³": 17.3}, "atoms_in_ωB97X-D3(BJ)_Å": "Sn 0.000 0.000 0.000; Ge -1.611 0.699 1.861; H -0.763 1.115 3.059; H -2.443 1.863 1.329; H -2.482 -0.513 2.183; Cl 1.486 1.662 -0.580; Cl 1.290 -1.820 0.575; Cl -1.077 -0.582 -1.951", "run_times": ["ωB97X-D3(BJ) relaxations of a neutral species, with its vibrations, and its single points in four functionals and with spin–orbit coupling, and its ions at that structure, its Hartree–Fock orbitals and its dipole in small fields, in PySCF (8 atoms): 574 s on 8 vCPUs (AMD EPYC).", "ωB97X-D3(BJ) single points of a neutral and its cation, with the neutral's Hartree–Fock orbitals and G0W0 levels, in PySCF (8 atoms): 175 s on 4 vCPUs (Intel Xeon)."]}